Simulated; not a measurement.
{"formula": "FeNbO3F", "space_group": "P2_1/m", "property": "magnetic ordering temperature, exchange couplings and magnons", "method": {"name": "r²SCAN+U (U = 2.5 eV on Fe) fit to collinear orders' energies, with a classical Monte Carlo", "program": "Our DFT code and UppASD 6.0.2", "known_error": "On oxides and fluorides with a U it was mostly too low, and came within a quarter of the measured ordering temperature for 7 of 9 in our first test but only 1 of 11 in a second, where it gave 0.1 to 2 times the measured one, and it was far too high for a ferromagnetic iodide."}, "notes": ["The couplings are from the energies of collinear orders, with the relaxed crystal held. 21 runs were made, in cells of up to 24 atoms. The k-meshes have 27 to 54 points.", "The magnons are from linear spin-wave theory without anisotropy.", "The Curie–Weiss temperature is much rougher than an ordering temperature, and can have the wrong sign where couplings compete.", "A coupling's neighbours are the number of such pairs that an atom of its first site has, on average.", "With the same couplings, quantum spins S would have mean-field and Curie–Weiss temperatures (S + 1)/S times as large as these classical ones.", "With a U the couplings and magnons may still be too strong. Classical spins order too low, which can hide that in the temperature.", "The remaining notes are on the crystal's structure and ground state.", "In our tests on oxides, the gap in r²SCAN with a U missed measured ones by 0.5 eV on average, and was about as often too wide as too narrow.", "r²SCAN+U can choose the wrong magnetic order, or give one to a crystal that really has none."], "caution": "Some of these results are doubtful; see the notes after them.", "structure": {"cell": {"a": 6.462, "b": 3.692, "c": 6.758, "beta": 111.6}, "sites": [["Fe", "2e", 0.1399, 0.25, 0.1978], ["Nb", "2e", 0.3297, 0.25, 0.78], ["O", "2e", 0.0936, 0.25, 0.8852], ["O", "2e", 0.1884, 0.25, 0.4995], ["O", "2e", 0.581, 0.25, 0.1406], ["F", "2e", 0.6473, 0.25, 0.7534]], "relaxed_in": "r²SCAN+U (U = 2.5 eV on Fe)", "starting_structure": "a calculated one from the Open Quantum Materials Database"}, "values": {"neel_temperature_K": 13, "mean_field_temperature_K": 20, "curie_weiss_temperature_K": 7.0, "model_keeps_the_order": true, "magnon_bandwidth_meV": 3.6, "fastest_magnon_speed_km_per_s": 0.71, "slowest_magnon_speed_km_per_s": 0.37, "mean_spins_with_what_they_induce_μB": {"Fe": 4.0}, "chief_couplings": [{"pair": "Fe–Fe", "distance_Å": 3.2, "neighbours": 2, "spins": "parallel", "J_meV": 1.34}, {"pair": "Fe–Fe", "distance_Å": 3.69, "neighbours": 2, "spins": "parallel", "J_meV": 0.48}, {"pair": "Fe–Fe", "distance_Å": 5.27, "neighbours": 2, "spins": "parallel", "J_meV": -0.06}, {"pair": "Fe–Fe", "distance_Å": 5.37, "neighbours": 2, "spins": "opposed", "J_meV": 0.11}, {"pair": "Fe–Fe", "distance_Å": 6.43, "neighbours": 2, "spins": "opposed", "J_meV": -0.17}, {"pair": "Fe–Fe", "distance_Å": 6.76, "neighbours": 2, "spins": "opposed", "J_meV": -0.66}, {"pair": "Fe–Fe", "distance_Å": 7.44, "neighbours": 4, "spins": "opposed", "J_meV": -0.07}]}, "ground_state": {"method": "r²SCAN+U", "program": "our DFT code", "energy_above_hull_meV_per_atom": 26, "magnetic_order": "antiferromagnetic"}, "repeats": [{"of": "a fit to the energies of spin orders", "report": ["Exchange couplings from the energies of collinear orders, by VASP with r²SCAN+U, with the relaxed crystal held. 21 runs were made, in cells of up to 24 atoms. The k-meshes have 16 to 36 points.", "They are fitted to E = −Σ J e·e over pairs of unit vectors, so a positive J favours parallel spins. There are 9 couplings, out to 7.4 Å, which take in those of longer bonds. Of those, 2 are too small to tell from none, and taken as none. The fit has no separate term for 3 bonds within that reach, the shortest at 6.13 Å, so their couplings are either missing or taken in by others. The model lacks a coupling between spins two steps apart along a row of neighbours, at 7.4 Å, which no order in a merely doubled cell can show. The fit misses the energies by 0.06 meV per spin, over a range of 4.5. With only 7 of the couplings it misses by 0.14, so the others may be standing in for something else, and the results are rough. The spins are Fe 4.0 μB, by the orders' net moments.", "The chief couplings in meV, each with the first atom's number of such neighbours and how their spins lie: Fe–Fe +1.33 (2 at 3.20 Å, parallel), +0.55 (2 at 3.69 Å, parallel), −0.04 (2 at 5.27 Å, parallel), +0.13 (2 at 5.37 Å, opposed), −0.18 (2 at 6.43 Å, opposed), −0.72 (2 at 6.76 Å, opposed), −0.07 (4 at 7.44 Å, opposed).", "All of one atom's couplings add up to: Fe +5.50 meV. In such a sum each counts as positive where it favours this order. In the model, parallel spins lie 1.8 meV per spin above this order, with the structure held. A ground state's lead needn't agree, since there parallel spins relax a structure of their own.", "In the model this order is stable against every small turn, so no spiral, canting or other order lies lower. But the coupling that the model lacks, two steps along a row, can turn such an order into a spiral, and usually lowers the ordering temperature. So a spiral isn't ruled out for the crystal.", "In a classical Monte Carlo (UppASD) it orders at 14 K, against 21 K in mean field. The Curie–Weiss temperature is +7.1 K for these classical spins, and would be (S + 1)/S times that for quantum spins S with the same magnons.", "Magnons, by UppASD's linear spin-wave theory without anisotropy: their band is 3.7 meV wide, and long waves travel at 0.76 km/s in the fastest direction and 0.42 in the slowest."], "run_times": {"this_calculation": ["UppASD, classical Heisenberg Monte Carlo temperature scan with the model's ground state and spin waves (4 spins and 32 couplings per cell, supercells of some thousands of spins): 16 s on 16 vCPUs (Intel Xeon)."]}}], "notes_on_the_results": {"notes": ["They are fitted to E = −Σ J e·e over pairs of unit vectors, so a positive J favours parallel spins. There are 9 couplings, out to 7.4 Å, which take in those of longer bonds. Of the couplings, 2 are too small to tell from none, and taken as none. The fit has no separate term for 3 bonds within that reach, the shortest at 6.13 Å, so their couplings are either missing or taken in by others. The model lacks a coupling between spins two steps apart along a row of neighbours, at 7.4 Å, which no order in a merely doubled cell can show. The fit misses the energies by 0.02 meV per spin, where those energies span 4.3 meV per spin.", "All of one atom's couplings add up to: Fe +5.23 meV. In such a sum each counts as positive where it favours this order. In the model, parallel spins lie 1.7 meV per spin above this order, with the structure held.", "In the model this order is stable against every small turn, so no spiral, canting or other order lies lower. But the coupling that the model lacks, two steps along a row, can turn such an order into a spiral, and usually lowers the ordering temperature. So a spiral isn't ruled out for the crystal.", "The remaining notes are on the crystal's structure and ground state.", "The crystal's relaxation began in space group P-1 with 12 atoms in the primitive cell, and ended within 0.03 Å of the higher symmetry of space group P2_1/m."]}, "run_times": {"this_property": ["Our DFT code, r²SCAN+U single point, 19 runs (24 atoms, spin-polarised): from 10 s (30 k-points) to 20 s (36 k-points) on 16 vCPUs (AMD EPYC), summing to 4.2 min.", "Our DFT code, r²SCAN+U single point, 2 runs (12 atoms, 54 k-points, spin-polarised): 16 to 25 s each on 4 vCPUs (AMD EPYC).", "UppASD, classical Heisenberg Monte Carlo temperature scan with the model's ground state and spin waves (4 spins and 32 couplings per cell, supercells of some thousands of spins): 32 s on 16 vCPUs (AMD EPYC).", "Together these used 78 vCPU-minutes."]}}